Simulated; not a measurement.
{"material": "amorphous SiO₂/largely crystalline HfO₂ with an oxide layer of 50% Lu and 50% Sc", "family": "dipole layers between amorphous silica and largely crystalline hafnia", "design": {"dopant": "Sc", "codopant": "Lu", "share": 50}, "added_cations_1e14_per_cm2": {"Lu": 3.63, "Sc": 3.63}, "method": "Learned potentials made this structure. NEP89 quenched the two films, and PET-MAD relaxed them, and then, with every mass set to 25 u, melted the middle of the stack at 5000 K, held it at 3200 K for 4.5 ps, cooled it to 1400 K in 9 ps and then to 100 K, and relaxed it. r²SCAN at 500 eV (PAW, Γ point, dipole correction) then relaxed it for up to 12 steps, towards 0.12 eV/Å. Atoms tagged 0 stayed where the potentials put them, and those tagged 2 moved as one body. The undoped stacks' and crystalline oxides' values were calculated beforehand in the DFT code, with the same PAW files. A threshold shift is the vacuum step of a blank, which is the same stack with a layer of HfO₂, less this stack's.", "check_against_measurements": "This method missed its check: for six elements, differences between mean shifts were 0.32 V off, where 0.25 was allowed and predicting no change gives 0.44. That supports a large change's direction, and not its size. The other quantities are unchecked. No measured shift was compared for Lu. Measured with Sc alone, in other stacks: −0.05 V for a whole film of its oxide, with fixed charge taken out (Adachi et al., ECS Transactions 11(4), 157, 2007).", "limits": "There is no silicon channel, gate metal or fixed charge, and the layer was put at the interface by hand. The potentials have no explicit long-range electrostatics. PET-MAD's energies favour large dipoles more than r²SCAN's do, so it probably exaggerates differences between layers. The slab's free faces can set its gap. The melt's height is fixed by an assumed volume for each oxide, which the added thickness mostly repeats.", "note": "This is one small glass. Its step scatters from glass to glass by 0.6 to 1.2 V, depending on the layer, so only the mean of many is a prediction. A state's shares are as the DFT code divides it among the atoms, and another division would give other shares.", "zero_of_the_shifts": "The blank only adds HfO₂ to HfO₂, which should shift nothing, yet its vacuum step lies 0.26 ± 0.05 V from that of the stack with no layer, for an unknown cause. So the zero of these shifts is unsure by about that much, and those from the blank were mostly more negative than the measured ones. This layer's mean shift is negative from the blank and positive from the stack with no layer, so the calculation doesn't show which way it moves a threshold.", "threshold_shift_of_all_cells_V": {"mean": -0.151, "standard_error": 0.079, "cells": 128, "mean_from_the_stack_with_no_layer": 0.113}, "r2SCAN": {"vacuum_step_hafnia_less_silica_eV": -1.404, "slab_gap_eV": 4.244, "highest_filled_state_shares": {"Si": 0.0, "O": 0.95, "Hf": 0.04, "Sc": 0.01, "Lu": 0.0}, "lowest_empty_state_shares": {"Si": 0.0, "O": 0.4, "Hf": 0.55, "Sc": 0.04, "Lu": 0.0}, "threshold_shift_V": -0.375, "largest_force_left_eV_per_angstrom": 0.113, "dopants": {"Lu": {"effective_coordination_number": 4.95, "oxygen_bond_angstrom": 2.196, "share_of_its_oxygens_on_Si": 0.5, "share_of_its_oxygens_on_Hf": 0.65}, "Sc": {"effective_coordination_number": 5.25, "oxygen_bond_angstrom": 2.113, "share_of_its_oxygens_on_Si": 0.26, "share_of_its_oxygens_on_Hf": 0.91}}, "Si_O_Si_bridges": 40, "oxygens_on_one_Si": 16, "O_O_bonds": 0}, "structure_from_the_learned_potentials": {"cell_angstrom": [10.5, 10.5, 29.0], "elements": "Si O O Si O O O O O O O O O O Si O O O O Si O Si O Si O O O Si O O Si O Si Si O O O O O Si O O Si Si Si Si Si O O O O O O Si Si O O O Si Si Si Si O O O O O O Si Si O O O O O Hf O O Hf Hf O O O Hf Hf O Hf O Hf O O Hf O O O O O O O O O O Hf Hf O Hf O Hf Hf Hf O O Hf O O O O O O O O Hf O O O O O O Hf O O Hf O Hf Hf O Hf O Hf Hf Hf O O O Sc O O O Lu Sc O O O Lu O O O O Lu Sc Sc O Lu O", "tags": "01100000110010110111111101010010011001101110101111100110110000110000011012222112121222122211122222122121112111112111221112112121122211112221212211111111111111111111", "positions_angstrom": [[5.218, 5.362, 8.096], [0.343, 7.084, 12.412], [8.202, 3.834, 9.428], [4.324, 3.213, 6.207], [1.137, 1.319, 6.023], [6.629, 0.207, 6.225], [0.399, 10.289, 8.177], [4.559, 6.758, 7.537], [3.03, 5.513, 13.761], [5.701, 3.484, 17.108], [2.836, 3.386, 5.565], [2.194, 7.564, 6.753], [0.833, 7.976, 9.99], [7.838, 1.337, 8.343], [1.564, 2.343, 9.335], [10.226, 5.549, 10.158], [4.456, 1.588, 6.336], [9.234, 9.544, 9.96], [3.864, 8.644, 13.185], [7.415, 4.059, 13.512], [5.43, 5.259, 9.714], [3.773, 10.334, 9.25], [2.129, 5.747, 11.258], [5.617, 4.138, 10.921], [0.028, 6.51, 5.605], [0.456, 0.61, 11.291], [10.154, 7.907, 7.758], [0.74, 6.595, 10.898], [5.563, 3.87, 5.331], [4.366, 4.037, 7.63], [1.809, 2.777, 14.463], [4.326, 9.26, 6.384], [7.028, 4.199, 6.033], [9.688, 4.408, 9.112], [7.928, 7.711, 13.135], [3.38, 8.829, 8.749], [7.637, 2.713, 6.241], [2.526, 0.877, 9.177], [6.711, 4.646, 14.92], [1.472, 2.885, 6.302], [3.919, 10.249, 10.905], [8.776, 10.107, 12.483], [7.491, 9.226, 12.939], [0.607, 7.782, 6.435], [2.831, 4.713, 12.353], [0.201, 0.11, 6.556], [9.404, 0.226, 11.114], [0.622, 8.618, 14.856], [1.616, 1.225, 14.05], [7.521, 2.462, 13.704], [8.162, 2.898, 16.322], [1.792, 2.91, 7.893], [9.182, 0.542, 6.244], [4.662, 9.753, 12.298], [7.634, 2.316, 9.665], [9.522, 5.233, 7.654], [6.113, 2.714, 10.213], [2.283, 2.853, 10.634], [10.381, 8.952, 8.99], [7.81, 1.194, 6.741], [5.103, 0.162, 6.777], [3.623, 8.076, 7.324], [0.008, 2.993, 9.378], [8.44, 1.49, 10.786], [5.194, 0.178, 8.385], [0.514, 9.245, 5.72], [6.644, 5.122, 7.328], [0.252, 3.848, 5.828], [9.777, 5.136, 6.067], [7.056, 4.114, 16.433], [6.66, 4.483, 12.121], [8.309, 4.967, 5.345], [10.494, 9.408, 20.055], [5.377, 8.579, 21.844], [5.378, 5.86, 21.66], [1.88, 7.115, 23.242], [1.879, 5.861, 21.66], [5.282, 8.25, 15.991], [9.447, 6.641, 13.87], [5.375, 1.859, 23.233], [7.162, 9.865, 20.097], [3.625, 0.566, 23.598], [5.276, 8.652, 18.57], [7.126, 9.697, 22.13], [0.127, 4.452, 22.147], [1.874, 3.334, 21.851], [8.677, 8.735, 19.394], [7.123, 3.007, 23.667], [8.874, 1.859, 23.236], [8.876, 3.338, 21.855], [9.57, 7.189, 18.366], [5.488, 3.585, 19.146], [6.939, 1.872, 19.162], [7.126, 8.261, 23.664], [1.87, 0.611, 21.646], [8.881, 5.866, 21.666], [8.873, 0.612, 21.647], [1.879, 8.581, 21.843], [0.747, 3.348, 15.56], [0.124, 3.006, 23.669], [5.375, 0.608, 21.646], [3.373, 10.473, 16.252], [3.626, 4.449, 22.14], [2.102, 5.292, 19.304], [4.532, 1.672, 18.666], [5.276, 7.011, 19.775], [3.628, 8.263, 23.662], [1.31, 0.01, 19.043], [5.009, 9.974, 15.145], [0.318, 7.359, 16.609], [7.238, 4.297, 20.067], [7.386, 7.121, 19.609], [5.378, 7.113, 23.242], [4.202, 4.109, 11.734], [1.148, 9.146, 17.536], [3.721, 4.278, 20.088], [7.123, 0.565, 23.603], [3.63, 5.818, 23.615], [5.416, 5.578, 18.573], [7.705, 5.331, 17.325], [3.221, 3.066, 15.23], [3.628, 9.698, 22.126], [2.852, 3.955, 17.728], [8.912, 7.302, 15.742], [7.128, 5.818, 23.62], [9.94, 1.152, 18.769], [8.878, 8.584, 21.852], [3.203, 6.997, 19.196], [8.822, 5.436, 19.237], [5.377, 3.334, 21.848], [0.135, 5.819, 23.623], [1.873, 1.859, 23.234], [0.202, 4.932, 20.058], [6.108, 0.148, 18.494], [10.076, 2.436, 17.096], [3.072, 9.823, 19.369], [0.128, 9.7, 22.128], [0.122, 0.565, 23.603], [8.88, 7.116, 23.248], [3.477, 2.156, 17.065], [7.126, 4.452, 22.145], [9.675, 0.865, 15.89], [3.624, 3.007, 23.664], [0.132, 8.262, 23.662], [8.684, 2.151, 19.928], [6.188, 9.349, 11.94], [9.3, 3.571, 18.566], [1.908, 3.427, 12.958], [7.087, 7.488, 16.876], [2.263, 5.113, 15.994], [7.782, 9.382, 17.722], [0.64, 6.047, 15.001], [4.474, 0.529, 13.293], [2.313, 1.262, 11.95], [6.04, 0.661, 16.436], [1.081, 5.721, 17.587], [1.585, 1.469, 17.463], [2.61, 7.228, 16.15], [1.097, 10.424, 15.673], [7.8, 1.19, 15.151], [3.375, 8.486, 17.69], [8.832, 4.849, 13.469], [2.211, 7.459, 13.93], [6.993, 9.931, 14.337]]}, "structure_after_r2SCAN": {"cell_angstrom": [10.5, 10.5, 29.0], "elements": "Si O O Si O O O O O O O O O O Si O O O O Si O Si O Si O O O Si O O Si O Si Si O O O O O Si O O Si Si Si Si Si O O O O O O Si Si O O O Si Si Si Si O O O O O O Si Si O O O O O Hf O O Hf Hf O O O Hf Hf O Hf O Hf O O Hf O O O O O O O O O O Hf Hf O Hf O Hf Hf Hf O O Hf O O O O O O O O Hf O O O O O O Hf O O Hf O Hf Hf O Hf O Hf Hf Hf O O O Sc O O O Lu Sc O O O Lu O O O O Lu Sc Sc O Lu O", "tags": "01100000110010110111111101010010011001101110101111100110110000110000011012222112121222122211122222122121112111112111221112112121122211112221212211111111111111111111", "positions_angstrom": [[5.218, 5.362, 8.096], [0.383, 7.12, 12.311], [8.213, 3.84, 9.41], [4.324, 3.213, 6.207], [1.137, 1.319, 6.023], [6.629, 0.207, 6.225], [0.399, 10.289, 8.177], [4.559, 6.758, 7.537], [3.041, 5.711, 13.628], [5.624, 3.701, 16.918], [2.836, 3.386, 5.565], [2.194, 7.564, 6.753], [0.882, 8.01, 9.936], [7.838, 1.337, 8.343], [1.571, 2.337, 9.326], [10.243, 5.574, 10.128], [4.456, 1.588, 6.336], [9.254, 9.552, 9.977], [3.903, 8.787, 13.071], [7.449, 4.097, 13.378], [5.43, 5.292, 9.698], [3.755, 10.353, 9.197], [2.208, 5.837, 11.099], [5.633, 4.16, 10.873], [0.028, 6.51, 5.605], [0.506, 0.682, 11.205], [10.154, 7.907, 7.758], [0.785, 6.622, 10.807], [5.563, 3.87, 5.331], [4.366, 4.037, 7.63], [1.772, 3.008, 14.303], [4.326, 9.26, 6.384], [7.028, 4.199, 6.033], [9.701, 4.41, 9.107], [7.941, 7.773, 12.95], [3.38, 8.829, 8.749], [7.637, 2.713, 6.241], [2.499, 0.867, 9.116], [6.67, 4.726, 14.708], [1.472, 2.885, 6.302], [3.944, 10.329, 10.832], [8.849, 10.185, 12.476], [7.536, 9.31, 12.86], [0.607, 7.782, 6.435], [2.87, 4.853, 12.254], [0.201, 0.11, 6.556], [9.447, 0.28, 11.082], [0.663, 8.856, 14.696], [1.636, 1.44, 13.937], [7.532, 2.502, 13.562], [8.11, 3.057, 16.173], [1.792, 2.91, 7.893], [9.182, 0.542, 6.244], [4.728, 9.872, 12.192], [7.636, 2.33, 9.648], [9.522, 5.233, 7.654], [6.105, 2.727, 10.172], [2.396, 2.878, 10.549], [10.381, 8.952, 8.99], [7.81, 1.194, 6.741], [5.103, 0.162, 6.777], [3.623, 8.076, 7.324], [0.03, 3.008, 9.406], [8.452, 1.518, 10.769], [5.194, 0.178, 8.385], [0.514, 9.245, 5.72], [6.644, 5.122, 7.328], [0.252, 3.848, 5.828], [9.777, 5.136, 6.067], [7.002, 4.275, 16.242], [6.736, 4.543, 11.986], [8.309, 4.967, 5.345], [10.422, 9.696, 19.83], [5.272, 8.887, 21.604], [5.273, 6.168, 21.42], [1.775, 7.422, 23.002], [1.774, 6.168, 21.42], [5.236, 8.433, 15.823], [9.435, 6.691, 13.72], [5.27, 2.167, 22.993], [7.089, 10.13, 19.868], [3.52, 0.874, 23.358], [5.195, 8.945, 18.365], [7.021, 10.004, 21.89], [0.022, 4.759, 21.907], [1.769, 3.642, 21.611], [8.614, 9.019, 19.162], [7.019, 3.314, 23.427], [8.769, 2.167, 22.996], [8.772, 3.645, 21.615], [9.5, 7.464, 18.136], [5.402, 3.865, 18.951], [6.878, 2.148, 18.944], [7.021, 8.568, 23.424], [1.765, 0.918, 21.406], [8.776, 6.173, 21.426], [8.769, 0.92, 21.407], [1.774, 8.889, 21.603], [0.712, 3.57, 15.395], [0.02, 3.313, 23.429], [5.27, 0.916, 21.406], [3.372, 10.689, 16.12], [3.522, 4.757, 21.9], [2.02, 5.563, 19.099], [4.458, 1.931, 18.499], [5.207, 7.294, 19.544], [3.524, 8.57, 23.422], [1.305, 0.293, 18.906], [5.0, 10.161, 15.009], [0.287, 7.605, 16.423], [7.161, 4.576, 19.836], [7.306, 7.402, 19.318], [5.273, 7.42, 23.002], [4.242, 4.165, 11.732], [1.158, 9.378, 17.403], [3.627, 4.547, 19.869], [7.019, 0.872, 23.363], [3.525, 6.125, 23.375], [5.341, 5.841, 18.361], [7.629, 5.543, 17.08], [3.199, 3.297, 15.036], [3.523, 10.005, 21.886], [2.809, 4.2, 17.531], [8.91, 7.498, 15.531], [7.023, 6.125, 23.38], [9.942, 1.465, 18.634], [8.773, 8.891, 21.612], [3.142, 7.248, 18.986], [8.74, 5.705, 18.982], [5.272, 3.641, 21.608], [0.03, 6.126, 23.383], [1.769, 2.167, 22.994], [0.108, 5.218, 19.837], [6.02, 0.43, 18.313], [10.058, 2.677, 16.932], [3.04, 10.07, 19.316], [0.024, 10.007, 21.888], [0.017, 0.872, 23.363], [8.775, 7.424, 23.008], [3.465, 2.403, 16.864], [7.022, 4.759, 21.905], [9.694, 1.063, 15.774], [3.52, 3.314, 23.424], [0.027, 8.57, 23.422], [8.612, 2.458, 19.717], [6.254, 9.488, 11.839], [9.245, 3.856, 18.333], [1.842, 3.65, 12.808], [7.074, 7.731, 16.671], [2.26, 5.357, 15.832], [7.738, 9.664, 17.494], [0.625, 6.254, 14.854], [4.522, 0.669, 13.164], [2.388, 1.337, 11.899], [6.002, 0.894, 16.26], [1.026, 5.964, 17.396], [1.575, 1.71, 17.303], [2.59, 7.45, 15.982], [1.11, 10.648, 15.549], [7.814, 1.293, 15.054], [3.306, 8.731, 17.51], [8.878, 4.871, 13.386], [2.195, 7.655, 13.762], [7.018, 9.981, 14.268]]}, "run_times": ["melt and quench of 2 cells with the learned potential PET-MAD, 64 runs (164 atoms): 2,068 to 5,318 s each on 4 vCPUs (AMD EPYC, Intel Xeon).", "r²SCAN relaxation, 128 runs (164 atoms): 130 to 958 s each on 16 vCPUs (AMD EPYC, Intel Xeon).", "HSE06 single point, 4 runs (164 atoms): 495 to 709 s each on 16 vCPUs (AMD EPYC)."]}